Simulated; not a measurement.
{"formula": "Ag4GeTe3", "space_group": "Cc", "property": "Bader charges", "method": {"name": "r²SCAN+rVV10, with Bader's analysis of the density", "program": "our DFT code", "known_error": "In our tests on over 100 crystals, our DFT code's and VASP's mean charges of an element differed by 0.01 e in the median, and by about 0.3 e at most, in perchlorates, where our DFT code's match a calculation with all the electrons."}, "notes": ["Sites are numbered by element in the order of the structure's list, and are given only where an element's atoms differ by 0.05 e or more.", "A Bader charge is not an oxidation state: in a salt it's usually smaller, and in an alloy it also counts how the atoms share the space.", "Our own script averages the atoms' charges, and gives any maximum of the density on a bond between two like atoms of a non-metal or metalloid to those atoms.", "The values leave out spin–orbit coupling.", "The remaining notes are on the crystal's structure and ground state.", "r²SCAN+rVV10 puts Cu's and Ag's filled d levels too high, so such a compound's gap is typically 0.6 to 1.1 eV too narrow, and can close."], "caution": "The crystal's structure or ground state is in some doubt; see the notes after the results.", "values": {"mean_charges_e": {"Ag": 0.14, "Ge": 0.38, "Te": -0.31}, "charges_of_unlike_sites_e": {"Ag1": 0.13, "Ag2": 0.16, "Ag3": 0.17, "Ag4": 0.1, "Te1": -0.27, "Te2": -0.35, "Te3": -0.3}, "mean_basin_volumes_Å3": {"Ag": 21.1, "Ge": 20.5, "Te": 33.5}}, "structure": {"cell": {"a": 12.791, "b": 7.196, "c": 8.959, "beta": 93.87}, "sites": [["Ag", "4a", 0, 0.1418, 0], ["Ag", "4a", -0.0002, 0.3263, 0.4339], ["Ag", "4a", 0.1186, 0.3488, 0.7925], ["Ag", "4a", 0.4102, 0.3475, 0.185], ["Ge", "4a", 0.2928, 0.2224, 0.4014], ["Te", "4a", 0.1002, 0.0463, 0.284], ["Te", "4a", 0.2215, 0.5061, 0.5564], ["Te", "4a", 0.3996, 0.0512, 0.6273]], "relaxed_in": "r²SCAN+rVV10", "starting_structure": "a calculated one from the Alexandria database"}, "ground_state": {"method": "r²SCAN+rVV10", "program": "our DFT code", "energy_above_hull_meV_per_atom": 88, "magnetic_order": "none"}, "notes_on_the_results": {"notes": ["The remaining notes are on the crystal's structure and ground state.", "The ground state's band edges weren't searched for again with spin–orbit coupling, so its gap with that may be too wide."]}, "run_times": {"this_property": ["Our DFT code, r²SCAN+rVV10 single point with Bader charges (16 atoms, 120 k-points): 38 s on 16 vCPUs (AMD EPYC)."]}}